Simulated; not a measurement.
{"what": "One He atom of 25 eV hits bare W(100), along the normal, as an ion from a plasma would", "aimed_at": "point 28 of an evenly scattered sequence", "series": "Other records change one of the energy, the projectile, the angle, the aim and the surface.", "method": "Born–Oppenheimer dynamics on r²SCAN forces from plane-wave PAW DFT in VASP, at a cutoff of 400 eV, with the PAW files W_sv_GW and He_GW, one k-point off Γ, Gaussian smearing of 0.2 eV and no dipole correction. Our script moved the atoms by velocity Verlet, with a varying time step. The slab was relaxed in r²SCAN, to forces of 0.04 eV/Å, and starts at rest, with no thermal or zero-point motion. The He arrives as a neutral atom with 25 eV far from the surface, and stands for an ion that has been neutralised on its way in. The atoms at the slab's back are on weak springs, with friction and a mass of at least 16 daltons, so that they take up the shock as a deep solid would. Atoms over 3.6 Å to the side of the first contact have a weaker friction, which takes up what would have spread sideways, unless the projectile has touched them or they're off their sites. Spin-polarised states are tried as atoms come loose, but only for H and for those with two or more unpaired electrons when free, and not always for fast ones, which can be taken out from 1 Å beyond a bond's length. If a trial's state is lower, and the atom or group that gains the moment is loose, that gets the difference back as motion, having been pulled back by too high a state. Otherwise the difference is lost. Whatever comes clear of the slab is taken out of the cell, and its energy is corrected for the rest of its way by calculating it and the slab apart. The run ends 60 fs after the last atom had 1 eV or was on its way out, or at a limit of time or steps. It goes on for up to 510 fs after the hardest collision while a halogen, or a projectile heavier than He, is driven in and most of the energy is potential, since it may then rebound. If a bond has changed, an atom other than H is over 2 Å from its place, or the slab has gained or lost an atom, it's then relaxed with its back held, which is a sudden quench.", "surface": "The slab was cut from the bulk crystal, with 7 atomic layers. The lowest 2 are held at the bulk's places. The cell is narrower than the usual one, in which the electrons converged too slowly. That should matter little, since He of this energy hardly moves W. For this impact it was thickened by 1.6 Å of its crystal. The cell is W₆₄, over 80 Å², and 11.1 Å thick. Here only 8 atoms count as its back, and the rest are free. In r²SCAN its top layer relaxed into the c(2×2) zigzag, with its atoms 0.28 Å to either side of their ideal places.", "known_errors": "This is one trajectory, and no yield or mean. The first collision changes smoothly with the aim and the energy, but what leaves and what damage stays can change wholly with a shift of a few tenths of an Å, as a real surface's vibrations would bring. The surface is undamaged, where one under a plasma is soon disordered. The electrons stay in their ground state, so an ion's neutralisation energy and any heating of the electrons are left out. Along the part of its path that lies no more than 1 Å outside the slab, Lindhard and Scharff's formula puts the projectile's loss to them at 2.0 eV (8% of its energy), which is only a rough guide for so slow an atom. The usual cells' sizes and frictions were tested with the learned potential NEP89 and a ZBL repulsion, on 780 impacts of Ar at 25 to 75 eV on 13 surfaces, against cells of about 800 to 1,500 atoms, which for the amorphous ones were wider but no deeper. The projectile's fate was the same in 97%, and the energy that it kept differed by a mean 0.4% of the impact's. Where either cell lost an atom off its top, both lost as many in about 70%. The counts of broken bonds differed by 28% of their mean. In r²SCAN this method passed our check against measured scattering and trapping of noble gases on Pt and W, which doesn't test damage or sputtering. For Xe of 4 to 14 eV on Pt(111), the 89 of 96 trajectories that left at the measured angles lost a mean 47% of their energy, against 53% measured at 800 K (Rettner, Barker and Bethune, Phys. Rev. Lett. 67, 2183 (1991), read off a later replot). Their mean error was 11% of the loss, and 34% of its larger changes, of which 94% had the right sign. That met the mark that we had set beforehand. Of He atoms of 8, 15 and 25 eV on W(100), in a narrower cell of 64 atoms with the c(2×2) reconstruction, 0 of 32, 4 of 32, 9 of 32 weren't reflected, which a thin slab and a short run overstate, against 1%, 6%, 20% measured (van Gorkum and Kornelsen, Radiat. Eff. 52, 25 (1980)). That met the mark that we had set beforehand.", "depths": "Depths count down from the host's top, which is the highest atom of its own elements in the slab at rest, outside any loose molecule, and are negative above that. Bonds are judged by distance.", "first_atoms_near_the_line_of_flight_in_r²SCAN": [{"atom": "W", "depth_Å": 0.0, "off_the_line_by_Å": 0.7, "bonded_to": "9 W", "its_shortest_bond_Å": 2.49, "Bader_charge_e": -0.11}, {"atom": "W", "depth_Å": 1.5, "off_the_line_by_Å": 1.64, "bonded_to": "13 W", "its_shortest_bond_Å": 2.49, "Bader_charge_e": 0.07}, {"atom": "W", "depth_Å": 3.1, "off_the_line_by_Å": 0.61, "bonded_to": "14 W", "its_shortest_bond_Å": 2.71, "Bader_charge_e": 0.02}, {"atom": "W", "depth_Å": 4.66, "off_the_line_by_Å": 1.63, "bonded_to": "14 W", "its_shortest_bond_Å": 2.72, "Bader_charge_e": 0.03}], "outcome_in_r²SCAN": "The He is reflected, and keeps 23.93 eV (95.7% of its energy). Nothing else leaves within 101 fs. No bond is left broken or new.", "the_trajectory_in_r²SCAN": {"fs": 101, "steps": 112, "the_projectile's_greatest_depth_Å": -0.46, "its_closest_approaches_Å": {"W": 1.09}, "what_came_clear": [{"what": "He", "through": "the top", "clear_after_fs": 38, "kinetic_energy_far_away_eV": 23.93, "degrees_from_the_normal": 47, "turned_by_degrees": 133, "cost_of_the_rest_of_its_way_when_taken_out_eV": -0.03}], "greatest_kinetic_energy_of_one_of_the_slab's_atoms_eV": {"W": {"in_the_trajectory": 0.85, "from_a_head-on_collision_of_two_free_atoms": 2.09}}, "where_the_energy_is_at_the_end_eV": {"the_motion_of_all_that_left": 23.93, "the_motion_of_all_that_stayed": 0.36, "potential_energy": 0.65, "taken_up_by_friction": 0.04, "lost_by_the_total's_error": 0.01}, "some_steps": {"columns": ["fs", "the projectile's depth, Å", "its kinetic energy, eV", "its nearest atom, Å", "the slab's kinetic energy, eV", "the potential energy, eV"], "rows": [[0.4, -3.42, 24.98, "W 3.49", 0.0, 0.02], [2.2, -2.77, 24.91, "W 2.86", 0.0, 0.09], [4.1, -2.12, 24.76, "W 2.23", 0.0, 0.24], [6.0, -1.47, 23.72, "W 1.63", 0.0, 1.25], [8.1, -0.84, 12.17, "W 1.12", 0.08, 12.83], [8.6, -0.75, 9.89, "W 1.09", 0.18, 15.12], [10.8, -0.55, 20.36, "W 1.46", 0.8, 3.8], [12.8, -0.49, 21.5, "W 1.97", 0.85, 2.66], [19.0, -0.53, 21.54, "W 1.70", 0.86, 2.61], [25.0, -0.88, 22.19, "W 1.73", 0.79, 2.02], [31.1, -1.82, 23.48, "W 1.86", 0.76, 0.76], [36.9, -3.15, 23.88, "W 3.58", 0.62, 0.47], [77.2, null, null, null, 0.45, 0.58]]}}, "the_hardest_collision": {"about": "The step with the greatest force on the projectile, before anything had left. Its potential energy counts from the slab at rest and the projectile far away, and is a single point in each method on r²SCAN's structures. ", "fs": 8.6, "depth_Å": -0.75, "nearest_atom": "W", "distance_Å": 1.09, "r²SCAN_force_eV_per_Å": 69.4, "the_projectile's_kinetic_energy_eV": 9.89, "potential_energy_eV": {"r²SCAN": 15.12, "r²SCAN+rVV10": 15.09, "PBEsol": 14.69, "RPBE": 15.5}, "the_methods'_spread": "0.81 eV, which is 3% of the impact's energy"}, "starting_structure": {"about": "36 atoms at and beneath the first contact, relaxed in r²SCAN. All places are in Cartesian Å, with x and y from the aim, and z from the host's top. The line of flight crosses x = y = 0 at z = 2.00.", "cell": [[0.0, 8.942, 0.0], [-8.942, -4.471, 0.0], [0.0, 0.0, 25.1]], "atoms": ["W 0.61 -0.33 0.00", "W -1.65 -2.01 0.00", "W -1.65 2.46 0.00", "W 2.82 -2.01 0.00", "W 2.82 2.47 0.00", "W -3.86 -0.33 0.00", "W 0.61 4.14 0.00", "W 5.08 -0.33 0.00", "W -1.64 -0.01 -1.50", "W 0.60 2.15 -1.50", "W 0.60 -2.32 -1.50", "W 2.83 -0.01 -1.50", "W -3.87 2.15 -1.50", "W -3.87 -2.32 -1.50", "W -1.64 4.46 -1.50", "W 2.84 4.46 -1.50", "W 0.61 -0.06 -3.10", "W -1.63 2.20 -3.10", "W -1.63 -2.27 -3.10", "W 2.84 2.20 -3.10", "W 2.84 -2.27 -3.10", "W -3.86 -0.06 -3.10", "W 0.61 4.41 -3.10", "W 5.08 -0.06 -3.10", "W -1.63 -0.04 -4.66", "W 0.61 2.19 -4.66", "W 0.61 -2.28 -4.66", "W 2.84 -0.04 -4.66", "W -3.86 2.19 -4.66", "W -3.86 -2.28 -4.66", "W -1.63 4.43 -4.66", "W 2.84 4.43 -4.66", "W 0.61 -0.05 -6.27", "W -1.62 2.19 -6.27", "W -1.62 -2.28 -6.27", "W 2.85 2.19 -6.27"]}, "run_times": ["r²SCAN relaxation in VASP, 3 runs (64 atoms): 2,251 to 3,655 s each on 32 vCPUs (AMD EPYC).", "single points of a free atom or molecule in VASP, in several spin states (r²SCAN) (1 atoms): 33 s on 16 vCPUs (AMD EPYC).", "a leg of a r²SCAN trajectory in VASP (65 atoms): 10,773 s on 32 vCPUs (AMD EPYC).", "single points in VASP (r²SCAN, r²SCAN+rVV10, PBEsol, RPBE), 2 runs (64 to 65 atoms): 1,292 to 1,593 s each on 32 vCPUs (Intel Xeon).", "single points of a free atom or molecule in VASP, in several spin states (r²SCAN, r²SCAN+rVV10, PBEsol, RPBE) (1 atoms): 79 s on 16 vCPUs (AMD EPYC).", "r²SCAN single point in VASP, with Bader's charges by critic2 (64 atoms): 726 s on 32 vCPUs (Intel Xeon)."]}